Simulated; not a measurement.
{"formula": "LaBi2O4I", "space_group": "P4/mmm", "property": "lattice thermal conductivity", "of": {"temperature_K": 600}, "method": {"name": "the phonons' Boltzmann equation with three-phonon, four-phonon and isotope scattering, and wave-like tunnelling between branches, on forces from r²SCAN", "program": "The DFT code, phono3py 4.13 and FourPhonon 1.3, with our own scripts for the force constants", "known_error": "In our tests near 300 K, some in PBEsol, crystals that were too anharmonic for this method or had imaginary modes came out at 0.3 to 4 times the measured value."}, "notes": ["Wavevectors q are in the reciprocal axes of the conventional cell.", "The vibrations are calculated without spin–orbit coupling, which can shift them with such heavy atoms.", "The remaining notes are on the crystal's structure and ground state.", "The gap in r²SCAN is typically 20 to 30% too narrow, by our tests.", "With spin–orbit coupling a gap in r²SCAN is usually too narrow, so it needn't be nearer the real one than the gap without."], "caution": "Some of these results are doubtful; see the notes after them.", "values": {"conductivity_W_per_m_K": null}, "structure": {"cell": {"a": 4.008, "c": 9.791}, "sites": [["La", "1a", 0, 0, 0], ["Bi", "2h", 0.5, 0.5, 0.2607], ["O", "4i", 0, 0.5, 0.1539], ["I", "1b", 0, 0, 0.5]], "relaxed_in": "r²SCAN", "starting_structure": "a measured one from the Crystallography Open Database"}, "ground_state": {"method": "r²SCAN", "program": "dft", "energy_above_hull_meV_per_atom": 0, "magnetic_order": "none"}, "notes_on_the_results": {"notes": ["The conductivity isn't settled, since at 600 K the calculated widths of its phonons are on average 8.2% of their frequencies, and we trust this perturbation theory only up to 8%. The fitted force constants give no imaginary phonon.", "The solution itself came to 2.25 W/(m K), as a mean over directions. That and the figures below may be far off, and count as no values. In our tests, crystals that were too anharmonic mostly came out at 0.4 to 0.9 times their measured conductivities, but CuI at 4 times. The force constants were fitted to the forces in 90 randomly displaced supercells, with Born charges found by perturbation theory with r²SCAN.", "By direction, the solution came to 3.04 W/(m K) in the plane of a and b, and 0.68 along c.", "The heat capacity is 2.03 MJ/(m³ K). In displacements as large as classical thermal motion's, the cubic forces are 23% of the harmonic ones. The strongest bonds set that figure, which says little of a loosely held atom. Over all the modes, most of which carry little heat, the phonons' widths are on average 8.2% of their frequencies. Four-phonon collisions make 23% of the scattering of those that carry the heat.", "Half of the heat is carried by phonons below 64 cm⁻¹, and nine tenths below 287, in a spectrum that reaches 521. Half is carried by free paths of over 5.4 nm, in modes that hold 4.8% of the heat capacity. Half is carried by phonons that are faster than 2.0 km/s, and half by those that live longer than 3.5 ps. These medians follow whichever modes still carry the heat, so more scattering can raise them. Those figures are of the mean over directions. In the worst one, half of the heat is carried by modes that hold 0.08% of the heat capacity, and the carriers' velocities have a median component that way of 1.7 km/s, and their lifetimes a median of 15 ps. In the best, those are 3.9%, 1.6 km/s and 3.3 ps.", "By frequency, in steps of 50 cm⁻¹ from zero, the shares of the heat are 40, 34, 7, 4, 1, 4 and 5%, with 4% above 350. By branch, counted from the lowest at each wavevector, the first 6 carry 15, 22, 15, 5, 6 and 5%, and the other 18 together 32%.", "These are the 8 modes with the largest shares of the heat on this mesh of 1,125 wavevectors, each with its number of equivalent wavevectors, its frequency, speed and lifetime, and their joint share: branch 2 at q = (1/15, 0, 0), ×4, 16 cm⁻¹, 2.7 km/s, 70 ps, 4.0%; branch 3 at q = (1/15, 0, 0), ×4, 24 cm⁻¹, 4.2 km/s, 19 ps, 2.7%; branch 1 at q = (1/15, 0, 1/5), ×8, 19 cm⁻¹, 2.0 km/s, 37 ps, 2.5%; branch 3 at q = (1/15, 0, 1/5), ×8, 30 cm⁻¹, 3.2 km/s, 13 ps, 2.1%; branch 3 at q = (0, 0, 1/5), ×2, 22 cm⁻¹, 3.1 km/s, 29 ps, 1.4%; branch 2 at q = (2/15, 1/15, 1/5), ×16, 32 cm⁻¹, 2.1 km/s, 14 ps, 1.4%; branch 2 at q = (1/15, 1/15, 0), ×4, 18 cm⁻¹, 2.2 km/s, 37 ps, 1.3%; branch 2 at q = (1/15, 0, 1/5), ×8, 20 cm⁻¹, 2.2 km/s, 15 ps, 1.2%. The modes nearest Γ also stand for the longer waves that the mesh misses, so their shares, and those of the lowest frequencies, depend on the mesh. The four-phonon rates are sampled at random, so the lifetime and share of a mode that is scattered mostly that way can be far off.", "It would be 45% higher without four-phonon scattering, the same with one isotope of each element, and 1% lower by relaxation times, which treat every collision as resisting the flow. Tunnelling between modes gives 13% of it, or 0.30 W/(m K), which is left out of the shares of the heat above. Our own correction for the longest sound waves, which phono3py's mesh samples poorly, gives 6% of the conductivity. In grains of 100 nm, whose walls scatter every phonon, it is 1.97 W/(m K), or 88% as much. That includes 0.30 W/(m K) of tunnelling, which was calculated again with the walls' scattering added to the modes' widths. Of the heat in those grains, tunnelling aside, half is carried below 69 cm⁻¹ and nine tenths below 304, and the lowest three branches carry 46%. With tunnelling, the conductivity within such a grain is 2.70 W/(m K) along a, 2.70 along b and 0.52 along c. Tunnelling isn't calculated again for the mean values without four-phonon scattering and with one isotope of each element, but is held at 0.30 W/(m K).", "By the fitted force constants, the lowest optical mode at Γ is 48 cm⁻¹, moving the atoms mostly perpendicular to c, with 81% of its kinetic energy on I and 17% on Bi; and the lowest mode of the waves that double the cell, at Z, is 25 cm⁻¹, moving the atoms mostly perpendicular to c, with 72% of its kinetic energy on Bi and 20% on La. Under 40 cm⁻¹ the fit can be off by tens of cm⁻¹, and can hide a weak instability. A mode can be low because its atoms are heavy, so these shares needn't show which atom is held most loosely.", "At 600 K its phonons are strongly damped. Heat then also shifts their frequencies, which is left out, and can change the value by a third or more.", "A separate calculation of its harmonic spectrum, by frozen waves, found no imaginary mode at its own wavevectors."]}, "run_times": {"this_property": ["Drawing of randomly displaced supercells: 1 s on 4 vCPUs (AMD EPYC).", "r²SCAN single point, 82 runs: from 17 s (24 atoms, 12 k-points) to 41 s (40 atoms, 8 k-points) on 4 vCPUs (AMD EPYC), summing to 38 min.", "r²SCAN single point, 12 runs: from 12 s (24 atoms, 36 k-points) to 25 s (40 atoms, 3×3×3 k-mesh) on 16 vCPUs (AMD EPYC), summing to 3.2 min.", "r²SCAN DFPT permittivity and Born charges with their ground state (8 atoms, 100 k-points, further k-points of its own for the field's response): 51 s on 4 vCPUs (AMD EPYC).", "phono3py and FourPhonon, phonon Boltzmann transport with three-phonon scattering and randomly sampled four-phonon processes, after a fit of force constants to given forces (8 atoms, 1,125 three-phonon q-points): 1.9 min on 16 vCPUs (Intel Xeon).", "Together these used 4.0 vCPU-hours."]}}